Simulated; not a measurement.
{"formula": "NiZr2S4", "space_group": "Fd-3m", "property": "plasma frequency and Fermi velocity", "method": {"name": "r²SCAN", "program": "The DFT code and BoltzTraP2 26.3.1", "known_error": "In our tests on 28 metals, its plasma frequencies missed the measured ones by 13% in the median and were mostly too high, most of all in the magnets Fe and FeSn, at 1.7 and 2.6 times the measured."}, "notes": ["BoltzTraP2 interpolated the bands from 3276 irreducible k-points. The sums over the Fermi surface are at 300 K, without spin–orbit coupling. The plasma frequency is Drude's, unscreened. All electrons are taken to have one mean free path λ, which isn't calculated. Correlations that make electrons heavier are left out."], "caution": "Some of these results are doubtful; see the notes after them.", "structure": {"origin_choice": 2, "cell": {"a": 10.289}, "sites": [["Ni", "8a", 0.125, 0.125, 0.125], ["Zr", "16d", 0.5, 0.5, 0.5], ["S", "32e", 0.249, 0.249, 0.249]], "relaxed_in": "r²SCAN", "starting_structure": "a calculated one from the Alexandria database"}, "values": {"plasma_frequency_eV": 1.11, "rms_fermi_velocity_1e5_m_per_s": 2.16, "resistivity_times_mean_free_path_1e-16_ohm_m2": 91.9}, "ground_state": {"method": "r²SCAN", "program": "dft", "energy_above_hull_meV_per_atom": 65, "magnetic_order": "none"}, "notes_on_the_results": {"notes": ["On their own k-mesh, these sums have 0.20 states per eV and atom at the Fermi level.", "In this method it has few carriers, whose number rests on a slight overlap of the bands, so these figures are only rough.", "The remaining notes are on the crystal's structure and ground state.", "The crystal lies 65 meV per atom above another structure of this formula, one from the Materials Project in space group Cm."]}, "run_times": {"this_property": ["r²SCAN single point with band energies, 2 runs (14 atoms, 6×6×6 k-mesh): 18 s (bands at 20 k-points) and 30 s (bands at 35 k-points) on 4 vCPUs (Intel Xeon).", "r²SCAN single point with band energies, 13 runs (14 atoms, 6×6×6 k-mesh): from 9 s (bands at 195 k-points) to 44 s (bands at 1,092 k-points) on 16 vCPUs, summing to 5.2 min.", "BoltzTraP2, band interpolation and Boltzmann transport, 6 runs (14 atoms, 7 bands): from 4 s (84 irreducible k-points) to 37 s (1,240 irreducible k-points) on 4 vCPUs (AMD EPYC), summing to 69 s.", "BoltzTraP2, band interpolation and Boltzmann transport (14 atoms, 7 bands, 3,276 irreducible k-points): 2.6 min on 32 vCPUs (Intel Xeon).", "Together these used 2.9 vCPU-hours."]}}